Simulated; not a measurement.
{"formula": "PbVO3Cl", "space_group": "Pnma", "property": "Bader charges", "method": {"name": "r²SCAN+rVV10, with Bader's analysis of the density", "program": "our DFT code", "known_error": "In our tests on over 100 crystals, our DFT code's and VASP's mean charges of an element differed by 0.01 e in the median, and by about 0.3 e at most, in perchlorates, where our DFT code's match a calculation with all the electrons."}, "notes": ["Sites are numbered by element in the order of the structure's list, and are given only where an element's atoms differ by 0.05 e or more.", "A Bader charge is not an oxidation state: in a salt it's usually smaller, and in an alloy it also counts how the atoms share the space.", "Our own script averages the atoms' charges, and gives any maximum of the density on a bond between two like atoms of a non-metal or metalloid to those atoms.", "The values leave out spin–orbit coupling.", "The remaining notes are on the crystal's structure and ground state.", "In our tests on thirteen oxides of pentavalent V, the gap in r²SCAN was from 13% narrower than the measured one to 30% wider, and more often wider."], "structure": {"cell": {"a": 10.026, "b": 5.247, "c": 7.093}, "sites": [["Pb", "4c", 0.1743, 0.25, 0.1051], ["V", "4c", 0.0287, 0.25, 0.5684], ["O", "4c", 0.1404, 0.25, 0.7313], ["O", "8d", 0.0894, 0.0061, 0.3875], ["Cl", "4c", 0.3951, 0.25, 0.4461]], "relaxed_in": "r²SCAN+rVV10", "starting_structure": "a measured one from the Crystallography Open Database"}, "values": {"mean_charges_e": {"Pb": 1.47, "V": 2.28, "O": -1.03, "Cl": -0.65}, "charges_of_unlike_sites_e": {"O1": -0.88, "O2": -1.11}, "mean_basin_volumes_Å3": {"Pb": 21.0, "V": 6.9, "O": 13.6, "Cl": 24.5}}, "ground_state": {"method": "r²SCAN+rVV10", "program": "our DFT code", "energy_above_hull_meV_per_atom": 0, "magnetic_order": "none"}, "run_times": {"this_property": ["Our DFT code, r²SCAN+rVV10 single point with Bader charges (24 atoms, 108 k-points): 15 s on 16 vCPUs (AMD EPYC)."]}}